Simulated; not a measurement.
{"material": "amorphous Zr₇₂Hf₂₈ oxynitride with 16% N", "family": "amorphous high-κ oxides", "design": {"base": "Zr", "second": "Hf", "second_percent": 28, "third": null, "third_percent": 0, "fourth": null, "fourth_percent": 0, "nitrogen": 16}, "nominal_atomic_percent": {"Hf": 9.82, "N": 10.39, "O": 54.55, "Zr": 25.25}, "method": "One cell of this glass, which learned potentials quenched from the melt and DFT then relaxed. One cell's values scatter about the glass's. Springs kept the hot anions from pairing. So fast a quench leaves more disorder than a real glass has, and the composition may really crystallise or unmix. VASP then calculated the cells in r²SCAN+rVV10 at one k-point, without spin. A cell counts as relaxed if no force is over 0.15 eV/Å. A learned potential proposes how the ions follow a strain or a field, and directions in which it slides are pinned. That can leave one cell's modulus a fifth too high. The moduli are Voigt's averages, an upper bound. Neighbours are counted within 1.32 times the cation's usual distance to its three nearest anions, and their means are over the cations. The mean bond length averages each kind of bond's median. The formation energy is from the elements' crystals and molecules, whose runs had their own cutoff and k-meshes, with no correction. The electrons' responses are plain r²SCAN's. The spectrum is of independent electrons on a finer mesh, with the empty bands raised by HSE06's shift. Tauc's line is fitted where α is 30,000 to 200,000 per cm, and no gap is given where it ends well below the cells' lowest transitions. The index is at 633 nm, from ε∞ in a finite field, with that spectrum's dispersion.", "check_against_measurements": {"summary": "Against measurements on dense films and bulk glasses of oxides and oxynitrides, this method's mean error, and its root-mean-square error in a change, were: density 1% low and 5% (45 cases); Young's modulus 18% low and 21% (29 cases); index 1% high and 3% (34 cases); dielectric constant κ 3% low and 37% (76 cases); Tauc gap 13% low and 23% (31 cases, and 1 with no value). Over amorphous materials of all sorts, they were 1% high and 2% for 50 bond lengths, and 1% high and 13% for 53 coordination numbers. No formation energy or thermal conductivity was compared.", "properties": {"density": {"bar": "met", "least_change_taken_as_resolved": "12%"}, "Young's modulus": {"bar": "missed, with an error in a change of 21% (23% among films), against a bar of 11% and 64% for predicting no change", "least_change_taken_as_resolved": "26%"}, "refractive index": {"bar": "missed, with an error in a change of 4.1% among films, against a bar of 3.5% and 19% for predicting no change", "least_change_taken_as_resolved": "7%"}, "dielectric constant κ": {"bar": "missed, with an error in a change of 37% (45% among films), against a bar of 15% and 90% for predicting no change", "least_change_taken_as_resolved": "57%"}, "Tauc gap": {"bar": "missed, with an error in a change of 23%, against a bar of 9% and 39% for predicting no change", "least_change_taken_as_resolved": "26%"}, "mean bond length": {"bar": "missed, with an error in a change of 2.7% among films, against a bar of 2% and 22% for predicting no change", "least_change_taken_as_resolved": "4%"}, "mean coordination number": {"bar": "missed, with an error in a change of 13% (15% among films), against a bar of 10% and 69% for predicting no change", "least_change_taken_as_resolved": "17%"}}}, "known_limit": "In the comparison with measurements, five of nine films with much La or Zr had a calculated κ of 1.6 to 1.8 times the measured one, though two of LaLuO₃ had a third too little. So a rise in κ that comes from adding either may not be real.", "atoms_in_the_cell": {"Hf": 9, "N": 10, "O": 53, "Zr": 25}, "density_g_per_cm3": 6.447, "youngs_modulus_gpa": 148.248, "mean_coordination": 6.206, "mean_bond_length_angstrom": 2.134, "formation_energy_ev_per_atom": -3.324, "static_dielectric_constant": 22.58, "refractive_index": 2.269, "tauc_gap_ev": 4.032, "bulk_modulus_gpa": 141.146, "shear_modulus_gpa": 55.945, "electronic_dielectric_constant": 4.914, "hse06_gap_between_levels_at_gamma_ev": 3.941, "failures": [], "structure_from_the_learned_potential": {"cubic_cell_side_angstrom": 10.789, "positions_angstrom": {"Hf": [[7.431, 2.218, 8.952], [6.018, 1.722, 1.868], [3.57, 0.327, 9.672], [3.355, 8.339, 8.223], [0.195, 6.96, 4.933], [0.196, 4.257, 9.609], [2.871, 5.97, 10.737], [0.166, 10.532, 4.162], [8.161, 6.083, 10.709]], "N": [[1.614, 10.09, 2.801], [4.552, 0.823, 3.239], [2.739, 10.42, 7.878], [0.904, 5.591, 0.352], [7.44, 5.656, 6.24], [9.366, 7.365, 0.928], [6.731, 8.12, 2.463], [0.658, 8.971, 5.472], [7.573, 2.314, 6.93], [6.596, 0.047, 5.09]], "O": [[3.986, 6.773, 1.606], [1.028, 7.036, 2.986], [1.916, 0.278, 0.05], [7.806, 7.282, 8.976], [7.158, 9.842, 7.494], [4.773, 8.791, 6.846], [9.168, 9.616, 3.636], [6.209, 6.275, 0.29], [2.595, 3.238, 5.716], [3.909, 8.308, 4.085], [5.535, 1.097, 8.751], [8.693, 0.668, 9.199], [0.15, 2.558, 0.002], [10.152, 9.405, 10.004], [9.703, 3.103, 5.368], [6.844, 10.721, 2.173], [5.046, 3.4, 2.613], [0.993, 1.161, 5.565], [4.203, 9.467, 1.645], [9.21, 3.335, 8.778], [1.282, 5.142, 4.895], [4.362, 5.095, 6.46], [6.059, 3.024, 4.954], [9.887, 5.99, 9.246], [9.552, 6.007, 3.829], [9.464, 8.78, 7.527], [5.451, 5.909, 4.051], [0.05, 3.858, 2.631], [6.062, 3.907, 8.683], [2.851, 7.058, 6.618], [0.053, 6.137, 6.804], [0.816, 3.336, 7.596], [9.272, 0.436, 5.855], [8.982, 7.593, 5.454], [9.2, 4.458, 0.599], [2.002, 7.963, 0.423], [10.389, 1.561, 3.358], [4.572, 9.421, 9.655], [0.338, 0.789, 8.152], [2.348, 2.345, 3.172], [4.111, 1.315, 6.099], [1.312, 8.127, 8.548], [7.765, 2.391, 2.804], [7.442, 5.388, 2.411], [7.097, 9.199, 10.767], [9.453, 0.562, 1.057], [2.123, 5.086, 8.913], [4.087, 4.447, 0.412], [4.104, 7.039, 9.575], [4.313, 1.463, 0.513], [6.608, 2.596, 0.088], [3.166, 2.284, 8.909], [6.491, 8.183, 5.048]], "Zr": [[8.934, 6.61, 7.348], [2.844, 0.72, 2.048], [8.204, 9.393, 9.117], [4.721, 3.102, 9.949], [2.27, 1.642, 7.108], [5.489, 5.319, 2.084], [8.193, 9.484, 5.71], [10.4, 5.722, 2.004], [4.139, 2.5, 4.33], [6.216, 4.169, 6.634], [5.308, 8.179, 0.398], [8.256, 9.22, 1.798], [5.423, 10.77, 6.918], [9.54, 2.501, 1.769], [2.171, 5.063, 6.798], [10.713, 0.597, 10.288], [7.546, 6.509, 4.159], [0.764, 3.117, 4.402], [9.826, 2.179, 7.125], [7.761, 1.8, 4.898], [0.602, 9.604, 7.341], [4.674, 7.115, 5.538], [0.253, 7.551, 10.289], [5.584, 9.613, 3.489], [2.546, 8.294, 2.462]]}}, "structure_relaxed_by_dft": {"cubic_cell_side_angstrom": 10.788, "positions_angstrom": {"Hf": [[7.411, 2.208, 8.974], [6.019, 1.746, 1.881], [3.605, 0.313, 9.682], [3.363, 8.349, 8.184], [0.149, 6.953, 4.962], [0.173, 4.235, 9.607], [2.873, 5.981, 10.714], [0.173, 10.549, 4.177], [8.152, 6.061, 0.02]], "N": [[1.627, 10.098, 2.82], [4.569, 0.841, 3.251], [2.754, 10.414, 7.887], [0.903, 5.591, 0.313], [7.395, 5.672, 6.227], [9.392, 7.368, 0.956], [6.758, 8.129, 2.442], [0.616, 8.967, 5.489], [7.566, 2.311, 6.935], [6.606, 0.04, 5.082]], "O": [[3.985, 6.791, 1.595], [1.056, 7.031, 3.047], [1.931, 0.266, 0.061], [7.811, 7.289, 9.034], [7.154, 9.831, 7.486], [4.785, 8.795, 6.814], [9.177, 9.612, 3.641], [6.168, 6.294, 0.246], [2.569, 3.238, 5.735], [3.93, 8.285, 4.063], [5.548, 1.09, 8.767], [8.717, 0.683, 9.162], [0.164, 2.543, 10.784], [10.153, 9.405, 9.968], [9.705, 3.083, 5.392], [6.849, 10.739, 2.162], [5.048, 3.415, 2.628], [0.992, 1.15, 5.573], [4.195, 9.488, 1.626], [9.181, 3.333, 8.799], [1.234, 5.128, 4.911], [4.348, 5.077, 6.404], [6.07, 3.018, 4.944], [9.848, 5.966, 9.277], [9.536, 5.989, 3.805], [9.439, 8.749, 7.526], [5.479, 5.907, 4.009], [0.071, 3.848, 2.63], [6.048, 3.903, 8.679], [2.861, 7.054, 6.601], [0.033, 6.135, 6.831], [0.799, 3.324, 7.631], [9.279, 0.429, 5.861], [8.95, 7.56, 5.457], [9.235, 4.436, 0.618], [1.964, 7.95, 0.447], [10.359, 1.559, 3.37], [4.605, 9.411, 9.614], [0.359, 0.782, 8.16], [2.349, 2.339, 3.186], [4.114, 1.334, 6.117], [1.326, 8.108, 8.542], [7.767, 2.408, 2.801], [7.441, 5.437, 2.279], [7.09, 9.238, 10.767], [9.458, 0.552, 1.051], [2.152, 5.064, 8.912], [4.062, 4.447, 0.432], [4.08, 7.065, 9.562], [4.325, 1.479, 0.517], [6.602, 2.629, 0.096], [3.172, 2.257, 8.917], [6.505, 8.192, 5.012]], "Zr": [[8.893, 6.599, 7.381], [2.859, 0.721, 2.051], [8.193, 9.398, 9.115], [4.699, 3.117, 9.947], [2.262, 1.638, 7.128], [5.46, 5.326, 2.046], [8.201, 9.476, 5.699], [10.498, 5.731, 2.024], [4.134, 2.517, 4.353], [6.198, 4.162, 6.634], [5.32, 8.19, 0.374], [8.285, 9.255, 1.785], [5.429, 10.774, 6.91], [9.54, 2.516, 1.759], [2.165, 5.067, 6.8], [10.744, 0.582, 10.29], [7.546, 6.533, 4.089], [0.759, 3.105, 4.414], [9.815, 2.161, 7.162], [7.781, 1.819, 4.904], [0.573, 9.582, 7.363], [4.704, 7.107, 5.524], [0.23, 7.535, 10.272], [5.601, 9.618, 3.482], [2.554, 8.294, 2.456]]}}, "run_times": ["melt and quench on the learned potential PET-MAD-S 1.6 (with VASP's single points, to correct its pressure), 6 runs (97 to 100 atoms): 6,239 to 11,391 s each on 4 vCPUs (AMD EPYC).", "r²SCAN+rVV10 relaxation in VASP, 6 runs (97 to 100 atoms): 355 to 1,494 s each on 16 vCPUs (AMD EPYC).", "r²SCAN response to a field in VASP, 4 runs (97 to 100 atoms): 1,178 to 2,354 s each on 16 vCPUs (AMD EPYC, Intel Xeon).", "r²SCAN+rVV10 force constants in VASP, 4 runs (97 to 100 atoms): 431 to 1,132 s each on 16 vCPUs (AMD EPYC, Intel Xeon).", "r²SCAN+rVV10 elastic constants in VASP, 6 runs (97 to 100 atoms): 771 to 1,853 s each on 16 vCPUs (AMD EPYC, Intel Xeon).", "HSE06 levels in VASP, 4 runs (97 to 100 atoms): 257 to 354 s each on 16 vCPUs (AMD EPYC).", "r²SCAN optical spectrum in VASP, 4 runs (97 to 100 atoms): 678 to 992 s each on 16 vCPUs (AMD EPYC, Intel Xeon)."]}